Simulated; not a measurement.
{"material": "RuAl(110) on MoB₂(10−14) (rhombohedral MoB₂ structure)", "family": "metal films on borides", "design": {"metal": "RuAl(110)", "substrate": "MoB2(10-14)"}, "interface": "RuAl(110) on MoB₂(10−14) (rhombohedral MoB₂ structure)", "metal_structure": "caesium chloride", "model": "A clean film on a clean face, at 0 K. It is strained to a common cell with at least six of its atoms to a layer, and never to a smaller one or a multiple of that, even where the two lattices match, so it usually meets the face at many different sites. The work of adhesion is the work to part them, or twice the metal's surface energy if that is less. The contact angle follows from it by the Young–Dupré equation.", "method": "r²SCAN+rVV10 with PAW at 450 eV, in the DFT code. The learned potential PET-MAD searched for the face's reconstruction and the film's placing, and DFT relaxed the lowest that it found, with the ceramic's lower half held and the film's outer layers rigid. There is no dipole correction. Each material's crystal and surface energy, and an insulator's band edges, were calculated once beforehand, and aren't among this design's timed runs.", "check_against_measurements": {"summary": "The work of adhesion was compared with published wetting, mostly read at second hand (Samsonov 1973, Passerone 2006 and 2007, and others). Nearly all is of liquid drops, whose works were divided by 0.78, the median ratio of the liquids' measured tensions to the calculated surface energies. On 18 pairs, changes were 1.21 J/m² off, against 1.36 for predicting none. All 18 were calculated to wet fully, though 13 were measured at over 90°, perhaps on oxidised faces. Each value is then twice the metal's surface energy, whatever the substrate. With one disputed pair, Cu on TiB₂, the method is no better than predicting no change. The height is unchecked. Those pairs are all on TiB₂, ZrB₂ and HfB₂, so the other borides are unchecked, as are films of Sb, Bi and compounds.", "properties": {"work of adhesion": {"bar": "missed, with an error in a change of 1.21 J/m² where at most 0.45 was allowed, and 55% of signs right where 80% were needed", "least_change_taken_as_resolved": "1.3 J/m²"}}}, "known_limit": "The work to part is the strained film's, while the metal's surface energy is the unstrained one. The contact angle, the cap on the work of adhesion and any interface energy therefore mix the two, and may be biased where the strain changes the film's area by over 5%, as it does in this cell. The size of that bias wasn't calculated.", "warnings": ["The film is perfectly ordered, and none of its elements is let gather at a face. Its contact angle is only formal."], "work_of_adhesion_J_per_m2": 3.93, "work_to_part_J_per_m2": 3.93, "work_to_part_before_sides_relax_J_per_m2": 4.83, "work_to_part_by_PET_MAD_J_per_m2": 3.42, "given_back_as_sides_relax_J_per_m2": {"film": 0.59, "ceramic": 0.31}, "contact_angle_degrees": 63, "metal_surface_energy_J_per_m2": 2.7, "ceramic_surface_energy_mean_of_both_faces_J_per_m2": 2.72, "first_layer_above_highest_ceramic_atom_angstrom": 1.85, "first_layer_to_nearest_ceramic_atom": {"Al–B": {"least_angstrom": 2.26, "mean_angstrom": 2.54, "film_atoms": 8, "film_atoms_near_the_least": 6, "near_means_within_angstrom": 0.35}, "Al–Mo": {"least_angstrom": 2.48, "mean_angstrom": 2.88, "film_atoms": 8, "film_atoms_near_the_least": 3, "near_means_within_angstrom": 0.35}, "Ru–B": {"least_angstrom": 2.09, "mean_angstrom": 2.28, "film_atoms": 8, "film_atoms_near_the_least": 7, "near_means_within_angstrom": 0.35}, "Ru–Mo": {"least_angstrom": 2.53, "mean_angstrom": 2.81, "film_atoms": 8, "film_atoms_near_the_least": 4, "near_means_within_angstrom": 0.35}}, "in_the_top_angstrom_of_a_cell_of_the_bare_face": "4 B and 2 Mo", "area_angstrom2": 93.5, "film_principal_strains": [-0.0092, -0.0585], "angle_as_laid_between_film_shortest_in_plane_bond_and_face_shortest_repeat_degrees": 35.1, "k_mesh": [3, 2, 1], "crystals": ["MoB₂ is indexed in R-3m, with a = 3.010 Å, c = 20.848 Å, as DFT relaxed it. It started from the Materials Project's entry mp-2331, which PET-MAD relaxed first.", "RuAl is indexed in Pm-3m, with a = 2.977 Å, as DFT relaxed it. It started from the Crystallography Open Database's entry 1527371, which PET-MAD relaxed first."], "structure_relaxed_by_PET_MAD": {"cell_angstrom": [[-8.332, 0.0, 0.0], [-3.984, -11.226, 0.0], [0.0, 0.0, 27.324]], "elements": ["B", "B", "B", "B", "Mo", "Mo", "Mo", "Mo", "B", "B", "B", "B", "B", "B", "B", "B", "Mo", "Mo", "Mo", "Mo", "B", "B", "B", "B", "B", "B", "B", "B", "Mo", "Mo", "Mo", "Mo", "B", "B", "B", "B", "B", "B", "B", "B", "Mo", "Mo", "Mo", "Mo", "B", "B", "B", "B", "B", "B", "B", "B", "Mo", "Mo", "Mo", "Mo", "B", "B", "B", "B", "B", "B", "B", "B", "Mo", "Mo", "Mo", "Mo", "B", "B", "B", "B", "B", "B", "B", "B", "Mo", "Mo", "Mo", "Mo", "B", "B", "B", "B", "B", "B", "B", "B", "Mo", "Mo", "Mo", "Mo", "B", "B", "B", "B", "Al", "Al", "Al", "Al", "Al", "Al", "Al", "Al", "Ru", "Ru", "Ru", "Ru", "Ru", "Ru", "Ru", "Ru", "Al", "Al", "Al", "Al", "Al", "Al", "Al", "Al", "Ru", "Ru", "Ru", "Ru", "Ru", "Ru", "Ru", "Ru", "Al", "Al", "Al", "Al", "Al", "Al", "Al", "Al", "Ru", "Ru", "Ru", "Ru", "Ru", "Ru", "Ru", "Ru", "Al", "Al", "Al", "Al", "Al", "Al", "Al", "Al", "Ru", "Ru", "Ru", "Ru", "Ru", "Ru", "Ru", "Ru"], "positions_angstrom": [[-6.816, -9.094, 5.642], [-7.903, -6.287, 5.642], [-1.745, -0.674, 5.642], [-8.99, -3.481, 5.642], [-5.787, -7.082, 5.605], [-6.874, -4.276, 5.605], [-4.7, -9.889, 5.605], [-7.961, -1.469, 5.605], [-10.883, -10.67, 5.5], [-3.638, -7.864, 5.5], [-5.812, -2.251, 5.5], [-4.725, -5.057, 5.5], [-10.938, -9.078, 6.03], [-3.693, -6.271, 6.03], [-5.867, -0.658, 6.03], [-4.78, -3.465, 6.03], [-8.841, -9.879, 6.47], [-9.928, -7.073, 6.47], [-3.77, -1.46, 6.47], [-2.683, -4.266, 6.47], [-7.74, -7.838, 6.341], [-8.827, -5.031, 6.341], [-6.653, -10.644, 6.341], [-1.581, -2.225, 6.341], [-6.422, -7.328, 7.714], [-7.509, -4.522, 7.714], [-5.335, -10.135, 7.714], [-8.596, -1.716, 7.714], [-11.453, -10.891, 7.805], [-4.208, -8.085, 7.805], [-6.382, -2.472, 7.805], [-5.295, -5.278, 7.805], [-10.342, -8.847, 7.842], [-3.097, -6.041, 7.842], [-5.271, -0.428, 7.842], [-4.184, -3.234, 7.842], [-9.439, -10.111, 8.647], [-10.526, -7.305, 8.647], [-4.368, -1.692, 8.647], [-3.281, -4.498, 8.647], [-8.286, -8.051, 8.709], [-9.373, -5.244, 8.709], [-7.199, -10.857, 8.709], [-2.128, -2.438, 8.709], [-6.056, -8.801, 8.776], [-7.143, -5.994, 8.776], [-0.985, -0.382, 8.776], [-8.23, -3.188, 8.776], [-12.032, -11.125, 10.049], [-4.781, -8.313, 10.027], [-6.965, -2.691, 10.066], [-5.87, -5.502, 10.038], [-10.884, -9.066, 10.114], [-3.639, -6.255, 10.126], [-5.815, -0.636, 10.148], [-4.727, -3.446, 10.139], [-8.657, -9.814, 10.207], [-9.742, -7.006, 10.19], [-3.585, -1.392, 10.217], [-2.503, -4.19, 10.213], [-8.86, -8.276, 10.99], [-9.958, -5.469, 10.994], [-7.783, -11.082, 11.022], [-2.712, -2.668, 11.044], [-6.63, -9.026, 11.024], [-7.723, -6.223, 11.025], [-1.572, -0.613, 11.065], [-8.821, -3.408, 11.08], [-4.422, -9.788, 11.061], [-5.496, -6.977, 11.075], [-7.687, -1.35, 11.13], [-6.59, -4.172, 11.096], [-11.494, -9.286, 12.358], [-4.23, -6.5, 12.401], [-6.403, -0.833, 12.449], [-5.308, -3.691, 12.404], [-9.26, -10.006, 12.486], [-10.361, -7.26, 12.406], [-4.227, -1.634, 12.466], [-3.108, -4.456, 12.476], [-8.153, -8.002, 12.596], [-9.243, -5.227, 12.59], [-7.1, -10.81, 12.647], [-1.992, -2.414, 12.677], [-7.212, -9.227, 13.412], [-8.372, -6.486, 13.354], [-2.227, -0.879, 13.463], [-9.363, -3.725, 13.424], [-6.143, -7.18, 13.229], [-7.187, -4.461, 13.227], [-5.078, -10.006, 13.192], [-8.287, -1.573, 13.325], [-11.207, -10.696, 13.37], [-3.902, -8.04, 13.333], [-6.145, -2.361, 13.332], [-5.028, -5.204, 13.411], [-12.189, -12.763, 15.787], [-16.365, -12.73, 15.461], [-16.291, -15.58, 15.35], [-12.191, -15.478, 15.62], [-16.225, -18.298, 15.411], [-20.421, -18.404, 15.479], [-16.147, -21.218, 15.546], [-20.435, -21.196, 15.391], [-14.195, -11.391, 15.426], [-10.115, -11.436, 15.023], [-18.484, -14.141, 15.373], [-14.368, -14.082, 15.0], [-18.333, -16.938, 15.403], [-13.944, -16.891, 14.716], [-18.34, -19.838, 15.348], [-14.304, -19.751, 14.905], [-14.295, -12.773, 17.584], [-18.419, -12.747, 17.567], [-18.388, -15.574, 17.595], [-14.24, -15.567, 17.478], [-18.348, -18.378, 17.562], [-14.178, -18.375, 17.428], [-18.302, -21.168, 17.594], [-14.13, -21.18, 17.456], [-12.191, -11.331, 17.652], [-16.381, -11.346, 17.531], [-16.333, -14.179, 17.506], [-12.185, -14.178, 17.668], [-16.254, -16.96, 17.529], [-12.143, -16.983, 17.557], [-16.225, -19.749, 17.537], [-20.437, -19.788, 17.528], [-12.189, -12.76, 19.719], [-16.355, -12.76, 19.719], [-16.309, -15.566, 19.719], [-12.143, -15.566, 19.719], [-16.264, -18.373, 19.719], [-20.43, -18.373, 19.719], [-16.218, -21.179, 19.719], [-20.385, -21.179, 19.719], [-14.295, -11.357, 19.719], [-10.128, -11.357, 19.719], [-18.415, -14.163, 19.719], [-14.249, -14.163, 19.719], [-18.37, -16.969, 19.719], [-14.204, -16.969, 19.719], [-18.324, -19.776, 19.719], [-14.158, -19.776, 19.719], [-14.272, -12.76, 21.824], [-18.438, -12.76, 21.824], [-18.392, -15.566, 21.824], [-14.226, -15.566, 21.824], [-18.347, -18.373, 21.824], [-14.181, -18.373, 21.824], [-18.302, -21.179, 21.824], [-14.135, -21.179, 21.824], [-12.212, -11.357, 21.824], [-16.378, -11.357, 21.824], [-16.332, -14.163, 21.824], [-12.166, -14.163, 21.824], [-16.287, -16.969, 21.824], [-12.12, -16.969, 21.824], [-16.241, -19.776, 21.824], [-20.407, -19.776, 21.824]]}, "structure_relaxed_by_DFT": {"cell_angstrom": [[-8.332, 0.0, 0.0], [-3.984, -11.226, 0.0], [0.0, 0.0, 27.324]], "elements": ["B", "B", "B", "B", "Mo", "Mo", "Mo", "Mo", "B", "B", "B", "B", "B", "B", "B", "B", "Mo", "Mo", "Mo", "Mo", "B", "B", "B", "B", "B", "B", "B", "B", "Mo", "Mo", "Mo", "Mo", "B", "B", "B", "B", "B", "B", "B", "B", "Mo", "Mo", "Mo", "Mo", "B", "B", "B", "B", "B", "B", "B", "B", "Mo", "Mo", "Mo", "Mo", "B", "B", "B", "B", "B", "B", "B", "B", "Mo", "Mo", "Mo", "Mo", "B", "B", "B", "B", "B", "B", "B", "B", "Mo", "Mo", "Mo", "Mo", "B", "B", "B", "B", "B", "B", "B", "B", "Mo", "Mo", "Mo", "Mo", "B", "B", "B", "B", "Al", "Al", "Al", "Al", "Al", "Al", "Al", "Al", "Ru", "Ru", "Ru", "Ru", "Ru", "Ru", "Ru", "Ru", "Al", "Al", "Al", "Al", "Al", "Al", "Al", "Al", "Ru", "Ru", "Ru", "Ru", "Ru", "Ru", "Ru", "Ru", "Al", "Al", "Al", "Al", "Al", "Al", "Al", "Al", "Ru", "Ru", "Ru", "Ru", "Ru", "Ru", "Ru", "Ru", "Al", "Al", "Al", "Al", "Al", "Al", "Al", "Al", "Ru", "Ru", "Ru", "Ru", "Ru", "Ru", "Ru", "Ru"], "positions_angstrom": [[-6.816, -9.094, 5.642], [-7.903, -6.287, 5.642], [-1.745, -0.674, 5.642], [-8.99, -3.481, 5.642], [-5.787, -7.082, 5.605], [-6.874, -4.276, 5.605], [-4.7, -9.889, 5.605], [-7.961, -1.469, 5.605], [-10.883, -10.67, 5.5], [-3.638, -7.864, 5.5], [-5.812, -2.251, 5.5], [-4.725, -5.057, 5.5], [-10.938, -9.078, 6.03], [-3.693, -6.271, 6.03], [-5.867, -0.658, 6.03], [-4.78, -3.465, 6.03], [-8.841, -9.879, 6.47], [-9.928, -7.073, 6.47], [-3.77, -1.46, 6.47], [-2.683, -4.266, 6.47], [-7.74, -7.838, 6.341], [-8.827, -5.031, 6.341], [-6.653, -10.644, 6.341], [-1.581, -2.225, 6.341], [-6.422, -7.328, 7.714], [-7.509, -4.522, 7.714], [-5.335, -10.135, 7.714], [-8.596, -1.716, 7.714], [-11.453, -10.891, 7.805], [-4.208, -8.085, 7.805], [-6.382, -2.472, 7.805], [-5.295, -5.278, 7.805], [-10.342, -8.847, 7.842], [-3.097, -6.041, 7.842], [-5.271, -0.428, 7.842], [-4.184, -3.234, 7.842], [-9.439, -10.111, 8.647], [-10.526, -7.305, 8.647], [-4.368, -1.692, 8.647], [-3.281, -4.498, 8.647], [-8.286, -8.051, 8.709], [-9.373, -5.244, 8.709], [-7.199, -10.857, 8.709], [-2.128, -2.438, 8.709], [-6.056, -8.801, 8.776], [-7.143, -5.994, 8.776], [-0.985, -0.382, 8.776], [-8.23, -3.188, 8.776], [-12.067, -11.134, 10.037], [-4.815, -8.32, 10.024], [-6.99, -2.701, 10.048], [-5.898, -5.514, 10.025], [-10.894, -9.071, 10.105], [-3.644, -6.26, 10.123], [-5.819, -0.642, 10.14], [-4.738, -3.452, 10.127], [-8.68, -9.82, 10.196], [-9.771, -7.014, 10.193], [-3.598, -1.398, 10.203], [-2.52, -4.199, 10.206], [-8.879, -8.276, 10.976], [-9.96, -5.471, 10.977], [-7.786, -11.082, 11.007], [-2.708, -2.667, 11.009], [-6.665, -9.029, 11.007], [-7.738, -6.234, 11.0], [-1.59, -0.62, 11.048], [-8.824, -3.409, 11.07], [-4.425, -9.793, 11.05], [-5.501, -6.983, 11.062], [-7.696, -1.352, 11.097], [-6.599, -4.177, 11.074], [-11.53, -9.299, 12.339], [-4.266, -6.5, 12.38], [-6.415, -0.861, 12.387], [-5.332, -3.716, 12.369], [-9.275, -10.015, 12.468], [-10.384, -7.267, 12.424], [-4.234, -1.641, 12.434], [-3.105, -4.45, 12.435], [-8.172, -8.0, 12.59], [-9.251, -5.218, 12.577], [-7.1, -10.82, 12.627], [-1.984, -2.41, 12.654], [-7.226, -9.232, 13.378], [-8.376, -6.486, 13.334], [-2.251, -0.902, 13.473], [-9.368, -3.709, 13.419], [-6.162, -7.155, 13.21], [-7.188, -4.461, 13.225], [-5.079, -10.023, 13.189], [-8.273, -1.578, 13.307], [-11.23, -10.746, 13.281], [-3.952, -8.053, 13.324], [-6.159, -2.388, 13.236], [-5.012, -5.194, 13.382], [-12.136, -12.682, 15.783], [-16.315, -12.627, 15.414], [-16.239, -15.513, 15.313], [-12.122, -15.385, 15.625], [-16.146, -18.199, 15.377], [-20.328, -18.301, 15.482], [-16.049, -21.134, 15.516], [-20.406, -21.099, 15.41], [-14.135, -11.324, 15.405], [-10.088, -11.347, 14.978], [-18.428, -14.019, 15.308], [-14.308, -14.007, 15.029], [-18.275, -16.857, 15.383], [-13.894, -16.805, 14.726], [-18.238, -19.783, 15.303], [-14.151, -19.622, 15.114], [-14.241, -12.697, 17.56], [-18.364, -12.652, 17.544], [-18.33, -15.481, 17.552], [-14.19, -15.483, 17.468], [-18.29, -18.298, 17.541], [-14.116, -18.291, 17.449], [-18.251, -21.082, 17.563], [-14.071, -21.088, 17.448], [-12.152, -11.245, 17.638], [-16.314, -11.268, 17.512], [-16.287, -14.093, 17.453], [-12.119, -14.089, 17.658], [-16.217, -16.879, 17.527], [-12.075, -16.89, 17.551], [-16.176, -19.665, 17.504], [-20.363, -19.698, 17.514], [-12.134, -12.674, 19.686], [-16.3, -12.674, 19.686], [-16.255, -15.481, 19.686], [-12.089, -15.481, 19.686], [-16.209, -18.287, 19.686], [-20.376, -18.287, 19.686], [-16.164, -21.094, 19.686], [-20.33, -21.094, 19.686], [-14.24, -11.271, 19.686], [-10.074, -11.271, 19.686], [-18.361, -14.077, 19.686], [-14.195, -14.077, 19.686], [-18.315, -16.884, 19.686], [-14.149, -16.884, 19.686], [-18.27, -19.69, 19.686], [-14.104, -19.69, 19.686], [-14.217, -12.674, 21.791], [-18.384, -12.674, 21.791], [-18.338, -15.481, 21.791], [-14.172, -15.481, 21.791], [-18.292, -18.287, 21.791], [-14.126, -18.287, 21.791], [-18.247, -21.094, 21.791], [-14.081, -21.094, 21.791], [-12.157, -11.271, 21.791], [-16.323, -11.271, 21.791], [-16.278, -14.077, 21.791], [-12.112, -14.077, 21.791], [-16.232, -16.884, 21.791], [-12.066, -16.884, 21.791], [-16.187, -19.69, 21.791], [-20.353, -19.69, 21.791]]}, "run_times": ["search of a film's placings with PET-MAD (160 atoms): 94 s on 16 vCPUs (Intel Xeon).", "r²SCAN+rVV10 relaxation of a slab, 5 runs (64 to 160 atoms): 33 to 354 s each on 16 vCPUs (AMD EPYC, Intel Xeon)."]}